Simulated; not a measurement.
{"formula": "CaSnVO5", "space_group": "C2/c", "property": "relaxed structure and formation energy", "method": {"name": "r²SCAN+U (U = 1 eV on V)", "program": "dft", "known_error": "On oxides and halides with a U in our tests, it missed measured formation enthalpies by 0.03 eV per atom and volumes by 1% on average. Its competing phases and elements may have used any of our builds. Put on one zero, their energies agreed within 0.13 meV per atom in nine of ten, but about one magnetic run in fifty ended in another state."}, "notes": ["A learned potential took the relaxation's first steps, and DFT finished it. No distortion of lower symmetry was looked for, except any that an order of spins or orbitals brings, so the crystal may be unstable against one.", "The values with spin–orbit coupling rest on a further run, with no atom moved and the spins started along c. All the others leave it out.", "The hull is built from a list of measured and predicted phases of these elements, in the same method. Most of those were relaxed by a learned potential and then loosely by DFT, which in a few left the potential's cell as it was.", "The energies of the metals with a U, and of O₂, F₂ and Cl₂, each have a shift that is fitted to measured formation enthalpies.", "A label such as O1 counts that element's sites, in the structure's order.", "Our list of phases has no other structure of this formula, so none was compared.", "In our tests on six oxides and oxyhalides of Ti or V with one d electron, the gap in r²SCAN with a U was 0.1 to 0.7 eV too narrow in three, but about 0.8 too wide in the three whose measured gaps are only 0.1 to 0.2 eV.", "r²SCAN+U can choose the wrong magnetic order, or give one to a crystal that really has none.", "A U can give moments to a compound with one d electron that really has none, as it does the metal SrVO₃, and VO₂, whose ions really pair."], "caution": "Some of these results are doubtful; see the notes after them.", "structure": {"cell": {"a": 6.693, "b": 9.251, "c": 7.298, "beta": 112.14}, "sites": [["Ca", "4e", 0, 0.3305, 0.25], ["Sn", "4a", 0, 0, 0], ["V", "4e", 0, 0.6768, 0.25], ["O", "4e", 0, 0.0856, 0.25], ["O", "8f", 0.111, 0.2045, 0.6177], ["O", "8f", 0.1743, 0.4462, 0.9252]], "relaxed_in": "r²SCAN+U (U = 1 eV on V)", "before_relaxation": {"source": "a calculated one from the Alexandria database", "space_group": "C2/c", "cell": {"a": 6.813, "b": 9.372, "c": 7.415, "beta": 112.4}, "sites": [["Ca", "4e", 0, 0.3299, 0.25], ["Sn", "4a", 0, 0, 0], ["V", "4e", 0, 0.6768, 0.25], ["O", "4e", 0, 0.0866, 0.25], ["O", "8f", 0.112, 0.2042, 0.6178], ["O", "8f", 0.175, 0.4475, 0.9247]]}}, "values": {"formation_energy_eV_per_atom": -2.532, "energy_above_hull_meV_per_atom": 52, "band_gap_eV": 1.21, "gap_is_direct": false, "least_direct_gap_eV": 1.26, "density_g_per_cm3": 4.6, "volume_Å3_per_atom": 13.08, "magnetic_order": "antiferromagnetic", "kind_of_order_is_decided_in_this_method": true, "net_moment_μB_per_formula_unit": 0.0, "formation_energy_with_spin_orbit_eV_per_atom": -2.529, "band_gap_with_spin_orbit_eV": 1.2, "dimensions_of_bonding": 3, "is_polar": false, "nearest_neighbours_Å": {"V–O": 1.78, "Sn–O": 1.99, "Ca–O": 2.27}, "neighbours": {"Ca": "9 O (7 at 2.27 to 2.76 and 2 at 3.20 Å) and 1 V at 3.20 Å", "Sn": "6 O (2 at 1.99, 2 at 2.09 and 2 at 2.10 Å) [SnO₆ octahedron, angles 84 to 96°]", "V": "4 O (2 at 1.78 and 2 at 1.80 Å) [VO₄ tetrahedron, angles 100 to 119°]", "O1": "2 Sn at 1.99 Å (133° apart) and 1 Ca at 2.27 Å", "O2": "1 V at 1.80 Å, 1 Sn at 2.09 Å (V–O–Sn 128°) and 2 Ca at 2.43 and 2.76 Å", "O3": "1 V at 1.78 Å, 1 Sn at 2.10 Å (V–O–Sn 132°) and 2 Ca at 2.48 and 3.20 Å"}, "shortest_distances_of_other_pairs_Å": {"Sn–V": 3.5, "Ca–Sn": 3.52, "Sn–Sn": 3.65}, "lowest_mixture_of_other_formulas": [{"formula": "CaV2O5", "space_group": "Pmmn", "share_of_atoms": 0.5, "formation_energy_eV_per_atom": -2.814, "structure_is_from": "the Materials Project"}, {"formula": "CaSnO3", "space_group": "Pnma", "share_of_atoms": 0.312, "formation_energy_eV_per_atom": -2.589, "structure_is_from": "the Materials Project"}, {"formula": "SnO2", "space_group": "P4_2/mnm", "share_of_atoms": 0.188, "formation_energy_eV_per_atom": -1.968, "structure_is_from": "the Materials Project"}], "energy_above_that_mixture_meV_per_atom": 52}, "notes_on_the_results": {"notes": ["Through its 9 O, Ca shares edges with 4 Ca, 4 Sn and 3 V, and corners with 2 Sn and 2 V. Through its 6 O, Sn shares edges with 4 Ca, and corners with 2 Ca, 2 Sn (Sn–O–Sn 133°) and 4 V. Through its 4 O, V shares edges with 3 Ca, and corners with 2 Ca and 4 Sn.", "The formation energy is relative to fcc Ca, grey Sn, V's fitted energy and O₂'s fitted energy.", "Occupations of the d shells' natural orbitals, out of 1 for each spin, with U = 1 eV on V: V, majority 0.97, 0.33, 0.28, 0.27, 0.26 and minority 0.29, 0.27, 0.24, 0.22, 0.14.", "The electrons with a U may settle in several states, and this is the lowest that a search found in this cell.", "The band gap is indirect, from a point near k = (0.41, 0.03, −0.3) to the zone-boundary point k = (0, 0, 0.5). The least direct gap lies at the zone-boundary point k = (0, 0, 0.5). Here k is in the reciprocal axes of the conventional cell."]}, "run_times": {"relaxation_and_ground_state": ["The learned potential PET-OMat, first guess at the structure, which DFT may not use (16 atoms): 12 s on 4 vCPUs (AMD EPYC).", "r²SCAN+U single point, 10 runs (16 atoms): from 14 s (30 k-points, light settings) to 32 s (30 k-points, spin-polarised, light settings) on 4 vCPUs (AMD EPYC), summing to 3.9 min.", "r²SCAN+U single point, 10 runs (spin-polarised): from 10 s (32 atoms, 24 k-points, light settings) to 26 s (16 atoms, 192 k-points) on 16 vCPUs (AMD EPYC), summing to 2.6 min.", "r²SCAN+U search for the lowest filling of the orbitals, 2 runs (16 atoms, 18 k-points, spin-polarised, light settings): 28 to 84 s each on 4 vCPUs (AMD EPYC).", "r²SCAN+U relaxation (16 atoms, 45 k-points, spin-polarised, 6 steps): 20 s on 16 vCPUs (AMD EPYC).", "r²SCAN+U single point with band energies, 3 runs (16 atoms, 192 k-points, spin-polarised): from 24 s (bands at 15 k-points) to 45 s (bands at 117 k-points) on 16 vCPUs (AMD EPYC), summing to 1.7 min.", "r²SCAN+U single point with band energies (16 atoms, 30 k-points, bands at 12 k-points, spin-polarised): 36 s on 4 vCPUs (AMD EPYC).", "r²SCAN+U+SOC single point with band energies (16 atoms, 30 k-points, bands at 12 k-points): 89 s on 16 vCPUs (AMD EPYC).", "Together these used 2.1 vCPU-hours."]}}